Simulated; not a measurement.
{"title": "The residual resistivity of ZrN (rock salt) with S on sites of N, 2.9 for each 100 of all its sites, which is 6% of its N sites", "composition, at.%": {"Zr": 50.0, "N": 47.1, "S": 2.9}, "the perfect crystal": "ZrN (rock salt), Fm-3m (225)", "series": ["The residual resistivity of ZrN (rock salt) with S on sites of N", "The residual resistivity of ZrN (rock salt) with defects, about 3 for each 100 of all the crystal's sites", "The residual resistivity of nitrides with S on sites of N, about 3 for each 100 of all the crystal's sites"], "method": "The Kubo–Greenwood formula, summed by our own script on the levels and velocities of plane-wave PAW DFT in VASP 6.6.1, in r²SCAN, PBEsol and LDA, all on structures that PBEsol relaxed at 520 eV on 2×2×2 k-points. Each method has one self-consistent run on each cell, on 8 other inequivalent k-points, at 400 eV, with a Gaussian smearing of 0.1 eV and the PBE PAW datasets N, S and Zr_sv. The runs have no spin, and no moments were tried. A periodic cell conducts perfectly by itself, so each one's conductivity, as a mean over directions, was summed with an added scattering rate η of 0.1 to 0.5 eV (a Lorentzian's half width), and fitted to 1/(ρ + aη) + cη. The result is the cells' mean ρ, and the extrapolation is our own. The atoms are at rest, so it leaves out phonons, as well as grain boundaries, surfaces, spin–orbit coupling and localisation beyond the cell.", "structures found by": "Three supercells of different shapes each had 104 Zr and 104 N sites. In each, 6 random N atoms were replaced by S. Each cell was shaken and relaxed on the learned potential PET-MAD, and PBEsol then relaxed its atoms and its cell. The disorder is frozen in, and wasn't annealed. We didn't calculate whether the crystal would hold so much, or would hold it in this form, so a real film may instead have other defects, clusters or a second phase.", "our tests": "We compared about 680 of our results with about 3 defects for each 100 sites, in PBEsol, with the dilute limit by another method and program, which they needn't match exactly. In hosts with ample carriers, about 530 defects with no spin gave a median of 0.99 times that limit, with four fifths between 0.78 and 1.22 times, and all between 0.3 and 2.5. Another 70 weak scatterers, whose limit is under 5 µΩ·cm, gave 0.8 to 2.3 times, and 34 that were run with spin 0.2 to 1.9. In semimetals and other hosts with few carriers, 46 gave 0.1 to 3.3 times. That leaves out the cases that we call unresolved and ten whose guests lay in another place, and no larger amount was compared. The functionals share these errors, so their spread is no bound on them.", "lab check": "This method narrowly passed its lab check on crystals. r²SCAN (or PBEsol, for three with moments) was off by a factor of 1.32 on average, where our limit for passing is 1.35, against the measured residual resistivities of 21 crystals with 2 to 26% of vacancies or solutes. It gave 0.6 to 1.3 times the measured value, but 3.5 times for one nitride whose perfect crystal is unstable. It put in the right order all ten pairs that differ only in amount, and whose measured values differ by over 20%. None had interstitials or exchanged atoms, and none was of NiAl, TiN, Ru, Mo, Rh or Ir.", "results": {"r²SCAN": {"the residual resistivity, in µΩ·cm": 9.4, "the same from each cell alone, µΩ·cm": [9.8, 9.8, 8.7], "the same from η of 0.2 to 0.6 eV, µΩ·cm": 10.5, "the same for the perfect crystal, which should give zero, µΩ·cm": 0.1, "states at the Fermi level, per eV and atom": 0.32, "the perfect crystal's states there": 0.31}, "PBEsol": {"the residual resistivity, in µΩ·cm": 9.1, "the same from each cell alone, µΩ·cm": [9.6, 9.5, 8.0], "the same from η of 0.2 to 0.6 eV, µΩ·cm": 10.2, "the same for the perfect crystal, which should give zero, µΩ·cm": 0.1, "states at the Fermi level, per eV and atom": 0.33, "the perfect crystal's states there": 0.32}, "LDA": {"the residual resistivity, in µΩ·cm": 9.1, "the same from each cell alone, µΩ·cm": [9.6, 9.5, 8.1], "the same from η of 0.2 to 0.6 eV, µΩ·cm": 10.2, "the same for the perfect crystal, which should give zero, µΩ·cm": 0.1, "states at the Fermi level, per eV and atom": 0.33, "the perfect crystal's states there": 0.32}}, "the methods' range, as % of their mean": 3, "the resistivity over the number of defects for each 100 of all the sites, µΩ·cm": {"r²SCAN": 3.3, "PBEsol": 3.2, "LDA": 3.2}, "each element's rough share of the states at the Fermi level within the atoms' spheres, in r²SCAN, %": {"Zr": 83, "N": 16, "S": 1}, "the relaxed cells, in PBEsol": {"density, g/cm³": 7.28, "the perfect crystal's density, g/cm³": 7.4, "swelling over the perfect crystal with as many sites, % by volume (unsure by 0.5 points or more)": 2.6, "the largest principal strain of any cell against the perfect crystal, at equal volumes, % (unsure by up to 2 points)": 0.3, "rms move of the atoms from their sites, Å": 0.08, "shortest and typical distance from an atom of the first element to the nearest of the second, Å": {"S–S": [3.06, 4.94], "S–N": [3.13, 3.21], "S–Zr": [2.39, 2.46], "N–N": [3.1, 3.2], "N–Zr": [2.14, 2.28], "Zr–Zr": [2.96, 3.13]}}, "the first cell": {"vectors, Å": [[6.895, -9.186, 6.897], [-11.479, -6.879, 0.0], [4.6, -6.892, -11.501]], "atoms, Å": [["N", -2.38, -18.39, -4.6], ["N", -2.27, -9.17, -9.2], ["N", 6.92, -16.08, -2.31], ["N", 9.19, -13.79, -2.37], ["N", 0.0, -18.39, -2.28], ["N", 2.38, -11.47, -6.92], ["N", 4.6, -9.19, -6.91], ["N", -4.59, -13.8, -6.91], ["N", 2.32, -13.69, -4.68], ["N", 4.61, -11.47, -4.61], ["N", -4.64, -16.08, -4.6], ["N", 2.33, -16.07, -2.29], ["N", 4.62, -13.76, -2.32], ["N", 6.88, -11.48, -2.3], ["N", -2.29, -16.07, -2.29], ["N", -4.59, -9.24, -6.83], ["N", 4.63, -16.02, 0.01], ["N", 6.96, -13.77, -0.01], ["N", -2.29, -18.36, 0.0], ["N", 0.04, -9.17, -6.9], ["N", 2.31, -6.9, -6.92], ["N", -6.94, -11.49, -6.91], ["N", -2.29, -13.78, -4.6], ["N", 0.01, -11.42, -4.6], ["N", 2.31, -9.23, -4.61], ["N", 4.61, -6.9, -4.67], ["N", -4.53, -11.48, -4.58], ["N", 0.01, -13.76, -2.31], ["N", 2.31, -11.46, -2.31], ["N", 4.59, -9.19, -2.32], ["N", -4.59, -13.77, -2.31], ["N", 0.0, -16.07, 0.07], ["N", 4.61, -11.53, 0.0], ["N", -4.58, -16.07, 0.01], ["N", -4.59, -6.89, -4.57], ["N", 4.54, -13.78, 2.32], ["N", 6.88, -11.46, 2.3], ["N", -2.29, -16.0, 2.3], ["N", -2.29, -9.16, -4.58], ["N", -0.02, -6.89, -4.6], ["N", -6.87, -9.16, -4.58], ["N", -2.29, -11.47, -2.24], ["N", 0.0, -9.17, -2.3], ["N", 2.28, -6.88, -2.3], ["N", -6.88, -11.46, -2.29], ["N", -2.3, -13.76, 0.0], ["N", -0.01, -11.46, 0.0], ["N", 2.28, -9.13, 0.0], ["N", -4.58, -11.46, 0.0], ["N", 0.0, -13.76, 2.32], ["N", 2.3, -11.46, 2.3], ["N", 4.59, -9.19, 2.31], ["N", -4.59, -13.77, 2.3], ["N", -6.89, -6.87, -2.3], ["N", 2.3, -13.77, 4.66], ["N", 4.61, -11.49, 4.61], ["N", -4.58, -16.08, 4.59], ["N", -4.59, -9.17, -2.29], ["N", -2.3, -6.88, -2.29], ["N", -0.01, -4.59, -2.28], ["N", -9.18, -9.17, -2.28], ["N", -2.3, -9.16, -0.01], ["N", -0.08, -6.89, 0.0], ["N", 2.28, -4.58, 0.06], ["N", -6.88, -9.11, 0.0], ["N", -2.29, -11.47, 2.23], ["N", 0.01, -9.17, 2.29], ["N", 2.29, -6.89, 2.32], ["N", -6.89, -11.48, 2.31], ["N", -2.29, -13.77, 4.59], ["N", 0.01, -11.47, 4.58], ["N", 2.32, -9.18, 4.6], ["N", 4.59, -6.91, 4.65], ["N", 0.0, -18.39, -6.93], ["N", -6.88, -4.6, -0.06], ["N", 6.98, -18.36, -4.6], ["N", 9.2, -16.1, -4.61], ["N", 0.0, -20.76, -4.61], ["N", -4.59, -6.88, 0.0], ["N", -2.3, -4.59, 0.01], ["N", 0.0, -2.3, 0.0], ["N", -9.18, -6.94, 0.01], ["N", -4.59, -9.17, 2.23], ["N", -2.3, -6.87, 2.29], ["N", 0.01, -4.59, 2.3], ["N", -4.58, -16.08, -9.2], ["N", 2.34, -16.06, -6.94], ["N", 4.62, -13.77, -6.91], ["N", 6.89, -11.5, -6.9], ["N", -2.29, -16.14, -6.9], ["N", 4.71, -16.05, -4.61], ["N", 6.9, -13.78, -4.61], ["N", -2.29, -13.78, -9.21], ["N", 0.02, -11.47, -9.22], ["N", 2.32, -9.19, -9.21], ["N", 4.61, -6.91, -9.2], ["N", -4.59, -11.49, -9.21], ["N", 0.03, -13.78, -6.92], ["S", 0.04, -16.1, -4.6], ["S", -2.27, -11.5, -6.9], ["S", 2.3, -13.77, 0.0], ["S", 2.3, -4.59, -4.6], ["S", 4.58, -6.88, -0.01], ["S", 2.28, -18.35, -4.61], ["Zr", 6.89, -13.78, -6.91], ["Zr", 2.3, -20.83, -4.61], ["Zr", 4.77, -18.36, -4.61], ["Zr", 6.92, -16.07, -4.61], ["Zr", 9.18, -13.82, -4.61], ["Zr", 0.0, -13.75, -9.21], ["Zr", 2.32, -11.47, -9.22], ["Zr", 4.61, -9.2, -9.2], ["Zr", -2.29, -18.36, -6.9], ["Zr", 0.04, -16.09, -7.08], ["Zr", 2.32, -13.78, -6.92], ["Zr", 4.6, -11.48, -6.91], ["Zr", -0.19, -18.58, -4.61], ["Zr", 2.52, -15.88, -4.62], ["Zr", 4.64, -13.76, -4.61], ["Zr", 6.9, -11.5, -4.6], ["Zr", 0.02, -20.68, -2.32], ["Zr", 2.31, -18.37, -2.13], ["Zr", 4.61, -16.07, -2.3], ["Zr", 6.9, -13.78, -2.32], ["Zr", -4.58, -13.79, -9.19], ["Zr", -2.29, -11.47, -9.37], ["Zr", 0.02, -9.19, -9.19], ["Zr", 2.31, -6.91, -9.21], ["Zr", -4.6, -16.09, -6.91], ["Zr", -2.27, -13.96, -6.91], ["Zr", 0.2, -11.47, -6.93], ["Zr", 2.32, -9.18, -6.93], ["Zr", 4.58, -6.91, -6.9], ["Zr", -2.45, -16.08, -4.59], ["Zr", -0.01, -13.61, -4.62], ["Zr", 2.32, -11.46, -4.6], ["Zr", 4.62, -9.2, -4.61], ["Zr", -2.3, -18.35, -2.3], ["Zr", 0.04, -16.07, -2.13], ["Zr", 2.31, -13.77, -2.47], ["Zr", 4.59, -11.48, -2.3], ["Zr", -0.02, -18.38, 0.02], ["Zr", 2.31, -16.23, 0.02], ["Zr", 4.77, -13.77, -0.02], ["Zr", 6.92, -11.48, 0.01], ["Zr", -4.73, -11.49, -6.91], ["Zr", -2.26, -9.03, -6.89], ["Zr", 0.04, -6.88, -6.9], ["Zr", 2.3, -4.61, -7.07], ["Zr", -4.57, -13.77, -4.61], ["Zr", -2.31, -11.46, -4.42], ["Zr", -0.01, -9.19, -4.6], ["Zr", 2.28, -7.05, -4.61], ["Zr", -4.61, -16.06, -2.29], ["Zr", -2.28, -13.79, -2.32], ["Zr", 0.03, -11.47, -2.28], ["Zr", 2.3, -9.16, -2.3], ["Zr", 4.58, -6.89, -2.48], ["Zr", -2.3, -16.08, 0.0], ["Zr", -0.16, -13.75, 0.0], ["Zr", 2.29, -11.31, 0.0], ["Zr", 4.61, -9.34, 0.0], ["Zr", -2.29, -18.19, 2.32], ["Zr", 0.02, -16.05, 2.3], ["Zr", 2.31, -13.77, 2.47], ["Zr", 4.58, -11.48, 2.31], ["Zr", -6.72, -11.47, -4.58], ["Zr", -4.57, -9.18, -4.58], ["Zr", -2.31, -6.88, -4.58], ["Zr", -0.16, -4.58, -4.58], ["Zr", -4.6, -11.48, -2.28], ["Zr", -2.29, -9.16, -2.29], ["Zr", 0.0, -6.87, -2.31], ["Zr", 2.3, -4.59, -2.12], ["Zr", -4.43, -13.77, 0.0], ["Zr", -2.3, -11.44, 0.0], ["Zr", -0.02, -9.18, 0.0], ["Zr", 2.12, -6.9, 0.01], ["Zr", -4.61, -16.06, 2.3], ["Zr", -2.29, -13.78, 2.31], ["Zr", 0.02, -11.47, 2.29], ["Zr", 2.31, -9.16, 2.3], ["Zr", 4.58, -6.9, 2.46], ["Zr", -2.29, -16.07, 4.6], ["Zr", -0.01, -13.75, 4.61], ["Zr", 2.31, -11.47, 4.59], ["Zr", 4.61, -9.21, 4.6], ["Zr", -6.9, -9.17, -2.31], ["Zr", -4.6, -6.88, -2.28], ["Zr", -2.29, -4.59, -2.28], ["Zr", 0.01, -2.31, -2.3], ["Zr", -6.87, -11.29, 0.0], ["Zr", -4.58, -9.16, 0.0], ["Zr", -2.3, -6.88, 0.0], ["Zr", -0.02, -4.59, 0.01], ["Zr", -4.61, -11.49, 2.28], ["Zr", -2.28, -9.16, 2.28], ["Zr", 0.0, -6.88, 2.3], ["Zr", 2.3, -4.61, 2.3], ["Zr", -4.58, -13.78, 4.59], ["Zr", -2.29, -11.46, 4.42], ["Zr", 0.02, -9.19, 4.58], ["Zr", -9.19, -9.16, 0.01], ["Zr", -6.87, -6.9, 0.0], ["Zr", -4.57, -4.59, -0.01], ["Zr", -2.29, -2.3, 0.0], ["Zr", -0.01, -0.02, 0.0], ["Zr", -6.9, -9.18, 2.29]]}, "run_times": ["relaxations with the learned potential PET-MAD, and not DFT, 4 runs (208 atoms): 28 to 33 s each on 4 vCPUs (AMD EPYC).", "PBEsol relaxation, in VASP, 4 runs (208 atoms): 1,912 to 4,565 s each on 32 vCPUs (AMD EPYC).", "r²SCAN single point with optical matrix elements, in VASP, 6 runs (208 atoms): 1,809 to 4,461 s each on 32 vCPUs (AMD EPYC, Intel Xeon).", "PBEsol single point with optical matrix elements, in VASP, 6 runs (208 atoms): 1,784 to 2,696 s each on 32 vCPUs (AMD EPYC, Intel Xeon).", "LDA single point with optical matrix elements, in VASP, 6 runs (208 atoms): 1,543 to 2,859 s each on 32 vCPUs (AMD EPYC, Intel Xeon)."]}